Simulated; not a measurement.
{"material": "amorphous Al₅₂Hf₃₂Si₁₆ oxynitride with 10% N", "nominal_atomic_percent": {"Al": 19.57, "Hf": 12.04, "N": 6.24, "O": 56.13, "Si": 6.02}, "how_its_cells_were_made": "The learned potential PET-MAD-S 1.6 cooled 6 melts of about 100 atoms (starting temperature 4000 to 4400 K) at 87 to 98 K/ps, with its pressure corrected to DFT's, to 45% of their starting temperature, and then to 300 K in a few ps. VASP, in r²SCAN+rVV10 without spin, then relaxed each glass's atoms and volume at 0 K. Springs kept the hot anions from pairing. So fast a quench leaves more disorder than a real glass has, and the composition may really crystallise or unmix.", "cell": "Number 4 of 6. One cell's values scatter about the glass's.", "atoms_in_the_cell": {"Al": 20, "Hf": 12, "N": 6, "O": 57, "Si": 6}, "structure": {"method": "A learned potential's quench, last relaxed in r²SCAN+rVV10 by our DFT code.", "cubic_cell_side_angstrom": 10.406, "positions_angstrom": {"Al": [[8.29, 0.07, 5.85], [9.72, 5.41, 10.29], [8.14, 10.28, 2.36], [7.01, 4.84, 2.42], [2.6, 9.8, 0.76], [1.33, 1.78, 10.24], [9.64, 1.92, 3.99], [0.74, 7.53, 6.77], [8.59, 5.89, 7.24], [5.38, 9.79, 7.53], [2.46, 9.89, 8.14], [0.49, 10.3, 2.36], [6.57, 7.44, 8.88], [1.1, 9.88, 5.32], [8.05, 2.93, 5.88], [1.69, 4.8, 8.03], [3.91, 3.64, 8.92], [6.04, 5.09, 6.59], [9.2, 2.78, 0.92], [8.77, 9.83, 9.7]], "Hf": [[0.49, 2.09, 7.51], [9.44, 7.72, 4.19], [6.75, 4.33, 9.67], [2.49, 7.4, 3.11], [1.24, 4.91, 5.19], [1.98, 4.81, 0.78], [4.18, 2.34, 1.47], [3.87, 7.09, 10.02], [6.14, 1.75, 3.83], [5.98, 10.05, 0.37], [4.16, 4.25, 4.1], [3.44, 1.52, 5.47]], "N": [[2.9, 6.55, 1.31], [2.33, 8.63, 9.66], [7.78, 4.0, 0.94], [6.89, 6.77, 7.17], [10.36, 4.31, 1.4], [4.42, 8.21, 3.4]], "O": [[8.48, 5.58, 9.0], [5.4, 5.45, 5.06], [9.39, 1.49, 2.22], [1.6, 9.05, 6.9], [5.79, 6.17, 9.8], [5.09, 8.51, 8.72], [2.83, 5.8, 4.31], [1.56, 0.84, 8.8], [7.02, 9.41, 6.7], [9.76, 6.52, 6.03], [2.65, 2.92, 0.0], [7.86, 0.41, 4.09], [7.76, 4.47, 6.52], [0.19, 6.87, 0.44], [1.83, 6.09, 6.83], [3.9, 1.8, 3.43], [0.54, 0.62, 3.97], [3.88, 0.26, 7.32], [10.3, 9.43, 10.33], [5.99, 1.14, 1.89], [1.05, 8.1, 4.66], [4.97, 8.37, 6.0], [10.32, 3.67, 4.02], [5.28, 0.19, 4.89], [2.53, 3.21, 7.84], [6.12, 6.34, 2.24], [7.71, 2.81, 8.73], [4.02, 0.41, 0.46], [9.62, 9.34, 5.62], [5.29, 4.22, 7.91], [8.8, 0.45, 8.21], [5.69, 3.63, 2.79], [7.95, 0.33, 0.56], [9.5, 9.14, 2.67], [9.46, 1.8, 5.9], [0.34, 4.0, 6.9], [1.55, 0.82, 1.23], [5.11, 2.79, 5.37], [8.47, 5.56, 3.21], [10.13, 2.28, 9.88], [4.95, 8.32, 0.87], [3.13, 5.29, 9.28], [7.15, 1.51, 6.55], [3.12, 3.95, 2.23], [7.51, 8.63, 9.69], [5.1, 3.25, 10.25], [1.8, 9.05, 2.15], [2.54, 3.41, 5.11], [1.53, 1.11, 6.21], [6.17, 0.54, 8.79], [6.8, 9.05, 2.16], [7.88, 2.88, 4.15], [2.92, 9.93, 4.81], [0.0, 7.6, 8.38], [0.44, 6.09, 3.46], [7.45, 7.82, 4.64], [0.7, 4.77, 9.43]], "Si": [[6.61, 7.94, 5.99], [0.62, 8.07, 9.82], [7.43, 1.38, 8.18], [5.67, 7.86, 2.32], [4.39, 9.25, 4.69], [9.9, 4.85, 2.91]]}}, "density": {"method": "The volume that VASP's r²SCAN+rVV10 gave after the learned potential's quench.", "known_error": "It was 4% from the measured density (root mean square) in 45 oxide glasses and dense films.", "g_per_cm3": 5.67}, "thermal_conductivity": {"method": "Calculated by the harmonic theory of Allen and Feldman, in r²SCAN+rVV10 without spin, by our plane-wave PAW DFT code. That relaxed the cell's atoms again at its volume, to 0.003 eV/Å, and found its force constants by perturbation theory, at 500 eV and Γ. They were interpolated to 4×4×4 wavevectors, with the long-ranged forces of the Born charges. A mode's diffusivity sums its couplings to the others by the heat flux, and we gave that sum's delta function a Gaussian's standard deviation of 1.4 meV, which is four spacings of the lower half of the modes. The modes have Bose–Einstein statistics, and the structure is frozen at every temperature. Anharmonicity, the long free paths of sound waves, any electrons' heat and a film's interfaces are left out.", "known_error": "It usually reads low, and it failed its check on films. For about 55 bulk oxide glasses at room temperature, it gave a median 0.8 of the measured value, and 0.65 to 1.1 for eight in ten. About a quarter of those were measured as diffusivities, which we multiplied by our own heat capacities. For 19 oxide and nitride films the median was 0.8 too, but that range was 0.5 to 1.6, and it predicted the changes between one laboratory's films no better than assuming none. In–Zn and In–Ga–Zn oxides read 0.45 to 0.75, and no oxide of Hf or Zr could be checked. Other temperatures are nearly unchecked, and the cold values can be much lower still, as Si₃N₄'s was at 100 K.", "at_300_k_w_per_m_k": 0.987, "along_x_y_and_z_at_300_k_w_per_m_k": [1.03, 0.969, 0.966], "by_temperature_w_per_m_k": {"100 K": 0.397, "150 K": 0.606, "200 K": 0.771, "250 K": 0.896, "300 K": 0.987, "400 K": 1.11, "500 K": 1.18, "600 K": 1.22}}, "dielectric_response": {"method": "Perturbation theory in r²SCAN+rVV10 by our DFT code, on a shifted 2×2×2 mesh, with the ions' part from the harmonic modes at Γ. One soft mode can dominate that part in a cell.", "known_error": "These weren't themselves checked against measurements. In 356 oxide cells both constants were a median 2% above those of a method in VASP, whose static constant erred by about 25% against measured oxides. That one was 1.6 to 1.8 times too high for five of nine films with much La or Zr, and only 0.4 to 0.6 of the four highest measured constants, those of Nb₂O₅, SrTa₂O₆, LaLuO₃ and a bismuth borate.", "electronic_dielectric_constant": 3.57, "static_dielectric_constant": 13.4, "mean_born_charges_e": {"Al": 2.93, "Hf": 4.68, "N": -2.45, "O": -2.1, "Si": 3.26}}, "run_times": ["r²SCAN+rVV10 relaxation, perturbation theory with a field and Allen–Feldman sums in our DFT code (101 atoms): 471 s on 16 vCPUs (AMD EPYC)."]}